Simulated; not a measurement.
{"formula": "BaSb", "space_group": "Pbca", "property": "relaxed structure and formation energy", "method": {"name": "r²SCAN+rVV10", "program": "dft"}, "notes": ["A learned potential took the relaxation's first steps, and DFT finished it. No distortion of lower symmetry was looked for, except any that an order of spins or orbitals brings, so the crystal may be unstable against one.", "The values with spin–orbit coupling rest on a further run, with no atom moved. All the others leave it out.", "The hull is built from a list of measured and predicted phases of these elements, in the same method. Most of those were relaxed by a learned potential and then loosely by DFT, which in a few left the potential's cell as it was.", "The formation energy is relative to bcc Ba and rhombohedral Sb.", "Without spin–orbit coupling, a narrow gap in r²SCAN+rVV10 of a compound of Sb, Te, Hg or Tl can be too wide as well as too narrow."], "values": {"formation_energy_eV_per_atom": -1.166, "energy_above_hull_meV_per_atom": 57, "cohesive_energy_eV_per_atom": 3.68, "band_gap_eV": 0.74, "gap_is_direct": false, "least_direct_gap_eV": 0.8, "density_g_per_cm3": 5.17, "volume_Å3_per_atom": 41.59, "magnetic_order": "none", "formation_energy_with_spin_orbit_eV_per_atom": -1.169, "band_gap_with_spin_orbit_eV": 0.69, "least_direct_gap_with_spin_orbit_eV": 0.76, "dimensions_of_bonding": 3, "is_polar": false, "nearest_neighbours_Å": {"Sb–Sb": 2.88, "Ba–Sb": 3.47}, "neighbours": {"Ba": "6 Sb at 3.47 to 3.66 Å and 4 Ba (2 at 4.32 and 2 at 4.33 Å)", "Sb": "1 Sb at 2.88 Å and 6 Ba at 3.47 to 3.66 Å"}, "lowest_mixture_of_other_formulas": [{"formula": "Ba5Sb4", "space_group": "Cmce", "share_of_atoms": 0.562, "formation_energy_eV_per_atom": -1.316, "structure_is_from": "the Materials Project"}, {"formula": "Ba3Sb4", "space_group": "Fdd2", "share_of_atoms": 0.438, "formation_energy_eV_per_atom": -1.104, "structure_is_by_analogy": true}], "energy_above_that_mixture_meV_per_atom": 57}, "structure": {"cell": {"a": 6.516, "b": 9.283, "c": 11.003}, "sites": [["Ba", "8c", 0.1347, 0.1947, 0.1205], ["Sb", "8c", 0.1383, 0.0219, 0.3997]], "relaxed_in": "r²SCAN+rVV10", "before_relaxation": {"source": "a calculated one from the Alexandria database", "space_group": "Pbca", "cell": {"a": 6.602, "b": 9.355, "c": 11.136}, "sites": [["Ba", "8c", 0.1317, 0.1926, 0.1188], ["Sb", "8c", 0.1368, 0.0219, 0.3989]]}}, "notes_on_the_results": {"notes": ["Another structure of this formula, one from OQMD in space group P-62m, lies 55 meV per atom below the crystal. That structure has a formation energy of −1.221 eV per atom and 42.9 Å³ per atom, and is listed with 12 atoms in its primitive cell. On its own mesh of k-points, that structure's gap is 0.4 eV in r²SCAN+rVV10 (a full calculation, which looks between those k-points, may find it up to 1 eV narrower, or closed).", "No moments survive from a start with parallel spins.", "The band gap is indirect, from Γ to a point near k = (0, 0, 0.37). At their nearest, the two edges' k-points lie 0.21 Å⁻¹ apart. The least direct gap lies at Γ. Here k is in the reciprocal axes of the conventional cell."], "on_the_method": {"known_error": "On compounds with a large volume per atom in our tests, it missed measured formation enthalpies by 0.06 eV per atom and volumes by 1.7% on average. Its competing phases and elements may have used any of our builds. Put on one zero, their energies agreed within 0.13 meV per atom in nine of ten, but about one magnetic run in fifty ended in another state."}}, "run_times": {"relaxation_and_ground_state": ["The learned potential PET-MAD, first guess at the structure, which DFT may not use (16 atoms): 19 s on 4 vCPUs (Intel Xeon).", "r²SCAN+rVV10 single point, 2 runs (16 atoms): 24 s (24 k-points) and 26 s (16 k-points, spin-polarised) on 4 vCPUs (Intel Xeon).", "r²SCAN+rVV10 relaxation, 2 runs (16 atoms): 6 s (60 k-points, 2 steps) and 20 s (45 k-points, 7 steps) on 16 vCPUs.", "r²SCAN+rVV10 single point with band energies, 3 runs (16 atoms, 54 k-points): from 13 s (bands at 14 k-points) to 24 s (bands at 65 k-points) on 16 vCPUs (Intel Xeon), summing to 53 s.", "r²SCAN+rVV10+SOC single point with band energies (16 atoms, 24 k-points, bands at 13 k-points): 32 s on 16 vCPUs (Intel Xeon).", "Together these used 34 vCPU-minutes."]}}